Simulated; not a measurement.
{"formula": "Sc2ZrRh", "space_group": "P4/mmm", "property": "magnetic ground state among collinear orders", "method": {"name": "r²SCAN", "program": "dft", "known_error": "On metals with no moment on V to Ni or in an f shell in our tests, it told rightly whether a magnet has a net moment or is an antiferromagnet in 4 of 7, gave moments to 7 of 18 that have no magnetic order, and made weak magnets' moments several times too large. Its competing phases and elements may have used any of our builds. Put on one zero, their energies agreed within 0.13 meV per atom in nine of ten, but about one magnetic run in fifty ended in another state."}, "notes": ["The moments are spins alone, and a site's is that within a sphere whose radius is about 0.4 of its atom's shortest bond."], "caution": "Some of these results are doubtful; see the notes after them.", "structure": {"cell": {"a": 3.236, "c": 7.705}, "sites": [["Sc", "2g", 0, 0, 0.2955], ["Zr", "1c", 0.5, 0.5, 0], ["Rh", "1d", 0.5, 0.5, 0.5]], "relaxed_in": "r²SCAN", "starting_structure": "a calculated one from the Alexandria database"}, "values": {"magnetic_order": "antiferromagnetic", "kind_of_order_is_decided_in_this_method": true, "net_moment_μB_per_formula_unit": 0.0, "site_moments_μB": {"Sc": [0.15, -0.15]}, "list_of_orders": [{"order": "the ground state's order (spins opposed in all of the Sc–Sc pairs at 3.15 Å)", "energy_meV_per_magnetic_atom": -7.0}, {"order": "spins opposed in all of the Zr–Zr pairs at 3.24 Å (no moment on Sc and 0.2 μB on Zr)", "energy_meV_per_magnetic_atom": -0.8}, {"order": "no moments", "energy_meV_per_magnetic_atom": 0}]}, "ground_state": {"method": "r²SCAN", "program": "dft", "energy_above_hull_meV_per_atom": 67}, "notes_on_the_results": {"notes": ["By their coarse meshes of k-points, the list's energies can be several meV off.", "Spins are opposed in all of the Sc–Sc pairs at 3.15 Å and in none at 3.24 Å. The spins form alternating (001) layers, 3.1 to 4.6 Å apart. DFT often gives a metal weak moments that the real one lacks, so this one's may not be real.", "This is the lowest state found from nine collinear starts. The list's distances and energies, per Sc, are from rougher runs with fewer k-points, on the structure relaxed from parallel spins. With the two compared states relaxed and with the full k-points, this state lies 7.6 meV per Sc below the state without moments."]}}